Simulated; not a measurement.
{"formula": "LiBaB9O15", "space_group": "R-3c", "property": "the gap and the moments in a hybrid functional", "method": {"name": "a hybrid functional, starting from the crystal as relaxed in r²SCAN", "program": "dft", "settings": {"hybrid": "B3LYP"}, "run_in": "B3LYP", "as_run": ["The DFT code calculated the crystal as relaxed in r²SCAN, with no atom moved, in B3LYP, which has 20% exact exchange at every range, with parameters fitted to molecules."], "in_general": "Bands and any moments are made self-consistent in the hybrid from the ground state's magnetic order, with atoms held and without spin–orbit coupling. The less a crystal screens, the more exact exchange it needs. In our tests against 125 nonmagnetic solids' measured gaps, HSE06 was mostly nearer where PBE0 gave under 5 eV, which averaged 0.5 too wide. PBE0 was nearer above. Beyond 6.5 eV both fell short. The DFT code gives the levels and the moments, and our own scripts find the band edges among them."}, "notes": ["The DFT code calculated the crystal as relaxed in r²SCAN, with no atom moved, in B3LYP, which has 20% exact exchange at every range, with parameters fitted to molecules."], "structure": {"cell": {"a": 11.019, "c": 17.066}, "sites": [["Li", "6a", 0, 0, 0.25], ["Ba", "6b", 0, 0, 0], ["B", "18e", 0.4309, 0, 0.25], ["B", "36f", 0.0652, 0.2688, 0.1888], ["O", "18e", 0.1725, 0, 0.25], ["O", "36f", 0.0158, 0.2686, 0.9723], ["O", "36f", 0.1056, 0.5513, 0.7936]], "relaxed_in": "r²SCAN", "starting_structure": "a measured one from the Crystallography Open Database"}, "values": {"band_gap_by_B3LYP_in_eV": 7.68}, "notes_on_the_results": {"notes": ["Band gap (B3LYP): 7.68 eV, direct, at Γ. r²SCAN's own gap is 6.23 eV, and direct."]}, "run_times": {"this_calculation": ["B3LYP single point with band energies (52 atoms, 3×3×3 k-mesh, bands at 3 k-points): 94 s on 16 vCPUs (Intel Xeon)."]}}